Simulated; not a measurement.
{"formula": "La4FeAu", "space_group": "C2/c", "property": "plasma frequency and Fermi velocity", "method": {"name": "r²SCAN", "program": "The DFT code and BoltzTraP2 26.3.1", "known_error": "In our tests on 28 metals, its plasma frequencies missed the measured ones by 13% in the median and were mostly too high, most of all in the magnets Fe and FeSn, at 1.7 and 2.6 times the measured."}, "notes": ["BoltzTraP2 interpolated the bands from 1256 irreducible k-points. The sums over the Fermi surface are at 300 K, without spin–orbit coupling. The plasma frequency is Drude's, unscreened. All electrons are taken to have one mean free path λ, which isn't calculated. Correlations that make electrons heavier are left out.", "These are the figures of the magnetic order that is given, and can change much with that order.", "The remaining notes are on the crystal's structure and ground state.", "r²SCAN puts the magnetic metals Cr, Fe and Co too low in energy beside many of their compounds, so one that has been made can seem unstable, most of all where that element is among its competing phases.", "r²SCAN can give a metal moments that are too large, or that the real one lacks, and can choose the wrong order."], "structure": {"cell": {"a": 8.688, "b": 12.964, "c": 6.583, "beta": 104.92}, "sites": [["La", "8f", 0.1016, 0.1711, 0.0359], ["La", "8f", 0.202, 0.4227, 0.4218], ["Fe", "4e", 0, 0.9988, 0.25], ["Au", "4e", 0, 0.6276, 0.25]], "relaxed_in": "r²SCAN", "starting_structure": "a calculated one from the Alexandria database"}, "values": {"plasma_frequency_eV": 1.8, "rms_fermi_velocity_1e5_m_per_s": 2.04, "resistivity_times_mean_free_path_1e-16_ohm_m2": 33.1, "lowest_plasma_frequency_eV": 1.65, "highest_plasma_frequency_eV": 1.91, "resistivity_times_mean_free_path_along_best_axis_1e-16_ohm_m2": 29.5, "resistivity_times_mean_free_path_along_worst_axis_1e-16_ohm_m2": 38.6, "spin_polarisation_of_current_percent": 14}, "ground_state": {"method": "r²SCAN", "program": "dft", "energy_above_hull_meV_per_atom": 101, "magnetic_order": "ferromagnetic"}, "notes_on_the_results": {"notes": ["The plasma frequency is 1.91 eV along b, 1.84 at 12° from the normal to the ab plane and 1.65 at 12° from a, with a root mean square of 1.80.", "The resistivity times λ is 29.5 × 10⁻¹⁶ Ω m² along b, 32.5 at 4° from the normal to the ab plane and 38.6 at 4° from a, with a harmonic mean of 33.1.", "The mean plasma frequency is 1.36 eV for the majority spin and 1.18 eV for the minority spin, which add in squares. In these sums the two spins have 0.46 and 0.43 states per eV and atom, with root-mean-square velocities of 2.13 and 1.93 × 10⁵ m/s. With one relaxation time, the current's spin polarisation is 14%, in favour of the majority spin."]}, "run_times": {"this_property": ["r²SCAN single point with band energies, 9 runs (12 atoms, 320 k-points, spin-polarised): from 81 s (bands at 419 k-points) to 2.6 min (bands at 320 k-points) on 16 vCPUs (AMD EPYC), summing to 19 min.", "BoltzTraP2, band interpolation and Boltzmann transport, 4 runs (12 atoms): from 4 s (17 bands, 76 irreducible k-points) to 14 s (18 bands, 1,256 irreducible k-points) on 4 vCPUs (AMD EPYC), summing to 28 s.", "Together these used 5.0 vCPU-hours."]}}